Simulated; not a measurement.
{"formula": "NdRu4B4", "space_group": "I4_1/acd", "property": "electric field gradients and quadrupole couplings", "method": {"name": "r²SCAN", "program": "our DFT code", "known_error": "In our tests on 74 crystals, 83 quadrupole couplings of various elements lay typically 10% from the measured ones, and within 25% four times in five, though small ones can be far off."}, "notes": ["The gradients are for atoms at rest. Vzz is the tensor's principal value of largest size. A coupling is the size of eQVzz/h, for the isotope's tabulated quadrupole moment Q (Stone, IAEA, INDC(NDS)-0833, 2021).", "In our tests on five metals of lanthanides with 4f in the core, each relaxed in both codes, our DFT code's and VASP's gradients at atoms other than the lanthanide and Pt differed by up to a quarter, and small ones and their asymmetries by more.", "Any hyperfine field from the 4f moments of Nd is left out.", "The remaining notes are on the crystal's structure and ground state.", "A real form can lie above another if it is made at high pressure or temperature. DFT can also misrank two forms, as r²SCAN puts rutile above anatase, and hcp Co above bcc.", "Nd is calculated as trivalent, with its 4f electrons held in the core, so their moment and levels are left out. Its PAW file is pslibrary's, regenerated with an added f projector that was set by agreement with VASP."], "caution": "Some of these results are doubtful; see the notes after them.", "values": {"sites": {"Nd": {"Vzz_1e21_V_per_m2": null}, "Ru": {"Vzz_1e21_V_per_m2": -5.67, "asymmetry": 0.82, "isotope": "101Ru", "quadrupole_coupling_size_MHz": 63.0, "highest_NQR_line_MHz": 17.2}, "B": {"Vzz_1e21_V_per_m2": 0.39, "asymmetry": 0.74, "Vzz_axis": "at 64° to its shortest bond (to B)", "isotope": "11B", "quadrupole_coupling_size_MHz": 0.379, "highest_NQR_line_MHz": 0.206}}}, "structure": {"origin_choice": 2, "cell": {"a": 7.513, "c": 15.078}, "sites": [["Nd", "8b", 0, 0.25, 0.125], ["Ru", "32g", 0.1154, 0.1049, 0.4365], ["B", "32g", 0.1439, 0.0837, 0.2935]], "relaxed_in": "r²SCAN", "starting_structure": "a calculated one from the Materials Project"}, "ground_state": {"method": "r²SCAN", "program": "our DFT code", "energy_above_hull_meV_per_atom": 36, "magnetic_order_without_4f_moments": "none"}, "notes_on_the_results": {"notes": ["In 10²¹ V/m², Vzz comes out as −3.52 (asymmetry 0.81) at Nd. That isn't given as a value, since the 4f electrons are frozen as a round shell, which leaves out their own gradient.", "By Löwdin's projections, B's p orbital along the axis of Vzz holds 0.82 electrons, and the two across it 0.85 each on average. These counts move charge from anions to cations, so they compare only between sites with like neighbours, and to about 0.03 electron. In our tests an imbalance of under 0.2 electron followed the gradient poorly.", "At Ru, a coarser mesh of k-points may change the gradient by up to a quarter, or by 0.04 × 10²¹ V/m² where it is small.", "Where the asymmetry is near 1, Vzz's sign and axis say little.", "The remaining notes are on the crystal's structure and ground state.", "Another structure of this formula, one built by analogy with a form of NdOs₄B₄, in space group P4_2/n, lies 35 meV per atom below the crystal."]}, "run_times": {"this_property": ["Our DFT code, r²SCAN single point with electric field gradients, 2 runs (36 atoms): 12 s (147 k-points) and 16 s (245 k-points) on 16 vCPUs (AMD EPYC).", "Our DFT code, r²SCAN single point (36 atoms, 200 k-points): 26 s on 16 vCPUs (AMD EPYC).", "Together these used 14 vCPU-minutes."]}}